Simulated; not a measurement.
{"formula": "Li3Tl2", "space_group": "R-3m", "property": "electric field gradients and quadrupole couplings", "method": {"name": "r²SCAN", "program": "dft", "known_error": "In our tests on 74 crystals, 83 quadrupole couplings of various elements lay typically 10% from the measured ones, and within 25% four times in five, though small ones can be far off."}, "notes": ["The gradients are for atoms at rest. Vzz is the tensor's principal value of largest size. A coupling is the size of eQVzz/h, for the isotope's tabulated quadrupole moment Q (Stone, IAEA, INDC(NDS)-0833, 2021). A site's number counts its element's sites in the structure's order.", "Spin–orbit coupling is left out, which can move the gradients at and beside Tl. In our tests it moved some heavy elements' by next to nothing, and Bi's in Bi₂Se₃ by over half.", "We haven't compared a gradient at Tl with measurement, so the known error doesn't cover it."], "caution": "Some of these results are doubtful; see the notes after them.", "structure": {"cell": {"a": 4.808, "c": 14.717}, "sites": [["Li", "3a", 0, 0, 0], ["Li", "6c", 0, 0, 0.4061], ["Tl", "6c", 0, 0, 0.2133]], "relaxed_in": "r²SCAN", "starting_structure": "a calculated one from the Alexandria database"}, "values": {"sites": {"Li1": {"Vzz_1e21_V_per_m2": -0.04, "asymmetry": 0.0, "Vzz_axis": "along c (towards a neighbouring Tl)", "isotope": "7Li", "quadrupole_coupling_size_MHz": 0.04, "highest_NQR_line_MHz": 0.02}, "Li2": {"Vzz_1e21_V_per_m2": 0.0}, "Tl": {"Vzz_1e21_V_per_m2": -0.55, "asymmetry": 0.0}}}, "ground_state": {"method": "r²SCAN", "program": "dft", "energy_above_hull_meV_per_atom": 0, "magnetic_order": "none"}, "notes_on_the_results": {"notes": ["At Li2, Vzz is under 0.005 in size, and is counted as zero.", "At Tl, a coarser mesh of k-points may change the gradient by up to a quarter, or by 0.04 × 10²¹ V/m² where it is small."]}, "run_times": {"this_property": ["r²SCAN single point with electric field gradients (5 atoms, 17×17×17 k-mesh): 10 s on 16 vCPUs (Intel Xeon).", "r²SCAN single point with electric field gradients (5 atoms, 1,960 k-points): 20 s on 4 vCPUs (Intel Xeon).", "Together these used 4.0 vCPU-minutes."]}}